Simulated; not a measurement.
{"formula": "Sc6Co5Ni", "space_group": "Cmmm", "property": "Bader charges", "method": {"name": "r²SCAN, with Bader's analysis of the density", "program": "our DFT code", "known_error": "In our tests on over 100 crystals, our DFT code's and VASP's mean charges of an element differed by 0.01 e in the median, and by about 0.3 e at most, in perchlorates, where our DFT code's match a calculation with all the electrons."}, "notes": ["Sites are numbered by element in the order of the structure's list, and are given only where an element's atoms differ by 0.05 e or more.", "A Bader charge is not an oxidation state: in a salt it's usually smaller, and in an alloy it also counts how the atoms share the space.", "Our own script averages the atoms' charges, and gives any maximum of the density on a bond between two like atoms of a non-metal or metalloid to those atoms.", "Electrons between the atoms, as in an electride, count as an atom's unless the density has a maximum there.", "The remaining notes are on the crystal's structure and ground state.", "r²SCAN can give a metal moments that are too large, or that the real one lacks, and can choose the wrong order."], "structure": {"cell": {"a": 4.451, "b": 13.348, "c": 6.29}, "sites": [["Sc", "4k", 0, 0, 0.2465], ["Sc", "8n", 0, 0.3318, 0.2483], ["Co", "2b", 0.5, 0, 0], ["Co", "4i", 0, 0.166, 0], ["Co", "4j", 0, 0.1662, 0.5], ["Ni", "2c", 0.5, 0, 0.5]], "relaxed_in": "r²SCAN", "starting_structure": "a calculated one from the Alexandria database"}, "values": {"mean_charges_e": {"Sc": 1.44, "Co": -1.42, "Ni": -1.5}, "charges_of_unlike_sites_e": {"Co1": -1.4, "Co2": -1.46, "Co3": -1.39}, "mean_basin_volumes_Å3": {"Sc": 10.8, "Co": 20.3, "Ni": 20.8}}, "ground_state": {"method": "r²SCAN", "program": "our DFT code", "energy_above_hull_meV_per_atom": 0, "magnetic_order": "ferromagnetic"}, "run_times": {"this_property": ["Our DFT code, r²SCAN single point with Bader charges (12 atoms, 480 k-points, spin-polarised): 58 s on 16 vCPUs (AMD EPYC)."]}}